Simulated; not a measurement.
{"formula": "CaAlSnH", "space_group": "P3m1", "property": "spin–orbit splittings at the band edges", "method": {"name": "r²SCAN with spin–orbit coupling", "program": "dft", "known_error": "In our tests on 11 semiconductors with no atom heavier than tellurium, r²SCAN's split-off energies were typically 5% under the measured ones (in Carrier and Wei, arXiv:cond-mat/0403409), while its gaps are usually too narrow, and its spin splittings have had only one test against measurement (Sakano et al., arXiv:1205.3005)."}, "notes": ["The bands, and so the gap, were made self-consistent with spin–orbit coupling, with no atom moved.", "The remaining notes are on the crystal's structure and ground state.", "With spin–orbit coupling a gap in r²SCAN is usually too narrow, so it needn't be nearer the real one than the gap without."], "structure": {"cell": {"a": 4.409, "c": 4.91}, "sites": [["Ca", "1a", 0, 0, 0], ["Al", "1b", "1/3", "2/3", 0.4203], ["Sn", "1c", "2/3", "1/3", 0.5653], ["H", "1b", "1/3", "2/3", 0.072]], "relaxed_in": "r²SCAN", "starting_structure": "a calculated one, made by putting other elements into a structure from the Materials Project or the Crystallography Open Database and relaxing it with the learned potential PET-OMat"}, "values": {"r²SCAN_gap_without_the_coupling_eV": 0.74, "r²SCAN_gap_with_the_coupling_eV": 0.59, "valence_top_at": "A", "conduction_bottom_at": "M", "valence_split_off_energy_eV": 0.38, "valence_spin_splitting_meV": 0, "valence_spin_splitting_coefficient_α_eV_Å": "under 0.05", "conduction_spin_splitting_meV": 0, "conduction_spin_splitting_coefficient_α_eV_Å": "under 0.05"}, "ground_state": {"method": "r²SCAN", "program": "dft", "energy_above_hull_meV_per_atom": 13, "magnetic_order": "none"}, "notes_on_the_results": {"notes": ["Without the coupling, the valence edge at A has three levels within 267 meV. With it, the second pair of levels there lies 188 meV lower than the first, and the third 539 meV lower. That fits one threefold level which the crystal field has split, with a split-off energy of 381 meV, though the levels' orbitals weren't examined.", "Without the coupling, the conduction edge isn't a threefold level that lies clear of the other bands, so it gets no split-off energy.", "Spins at the valence edge: the band's two branches lie within 1 meV of each other. Near A they have no splitting that is linear in k, or one with a coefficient under 0.05 eV Å. The fit gives about 0.007, which is too small to be resolved here.", "Spins at the conduction edge: the band's two branches lie within 1 meV of each other. Near M they have no splitting that is linear in k, or one with a coefficient under 0.05 eV Å. The fit gives about 0.042, which is too small to be resolved here.", "The remaining notes are on the crystal's structure and ground state.", "At its size, the gap in r²SCAN is typically 20 to 40% too narrow, by our tests, and can be under half the real one."]}, "run_times": {"this_property": ["r²SCAN+SOC single point with band energies (4 atoms, 180 k-points, with a search for the band edges over many further k-points): 7 s on 16 vCPUs (Intel Xeon)."]}}